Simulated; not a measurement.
{"formula": "Sc3PtIn3Ge2", "space_group": "P-62m", "property": "optical response and colour of a metal", "method": {"name": "r²SCAN", "program": "dft", "known_error": "In our tests on 21 metals, its reflectance near 633 nm missed the measured one by 4 percentage points in the median, but by 19 to 28 in copper, TiN and AuAl₂, and in an earlier test by 38 in VN."}, "notes": ["The spectrum is that of independent particles, without local fields or spin–orbit coupling. The free electrons' damping isn't calculated, but taken as 0.1 eV. The transitions between bands are smeared by 0.1 eV, and their lifetimes, which would smooth peaks and dips, are left out.", "A reflectance is a flat surface's at normal incidence, and the colour is that of its mirror reflection in daylight. They and ε are means over polarisations. The film is free-standing and has that mean ε, and the sunlight is AM1.5G. The sphere is far smaller than the wavelength, and a value for a range is a mean over photon energy. The dip is the lowest clear local minimum from 390 to 750 nm, and its place is only rough.", "The lowest plasmon is taken as the first energy at which ε₁ rises through zero with an ε₂ under 2, or under 5 if that zero is sharp. The strongest peak of energy loss can lie far higher. Over 8 eV ε₁ often grazes zero, so the plasmon can be many eV wide, and another zero could have counted. Its energy hasn't been tested against measurement."], "structure": {"cell": {"a": 7.103, "c": 4.129}, "sites": [["Sc", "3f", 0.4059, 0, 0], ["Pt", "1a", 0, 0, 0], ["In", "3g", 0.7476, 0, 0.5], ["Ge", "2d", "1/3", "2/3", 0.5]], "relaxed_in": "r²SCAN", "starting_structure": "a calculated one from the Alexandria database"}, "values": {"unscreened_plasma_energy_of_free_electrons_eV": 3.14, "least_unscreened_plasma_energy_over_polarisations_eV": 2.69, "polarisation_of_plasmon_and_onset": "across c", "lowest_plasmon_eV": 14.11, "interband_onset_eV": null, "reflectance_percent": {"450 nm": 53, "550 nm": 53, "633 nm": 51, "650 nm": 51}, "permittivity_at_633_nm": {"ε1": 12, "ε2": 23}, "dip_in_reflectance": {"wavelength_nm": 510, "reflectance_percent": 47}, "interband_ε2": {"0.5 eV": 19, "0.75 eV": 14, "1 eV": 16, "1.25 eV": 20, "1.5 eV": 23, "2 eV": 24, "3 eV": 20, "5 eV": 9.2}, "colour_CIELAB": {"L*": 77, "a*": 3, "b*": -1, "C*": 3}, "sunlight_absorbed_by_an_opaque_piece_percent": 48, "daylight_through_a_10_nm_film_percent": 20, "width_of_hyperbolic_range_eV": 0.0, "absorption_of_a_small_sphere_in_water_um2_per_um3": {"400 to 700 nm": 10, "700 to 1350 nm": 4.0}, "mean_interband_ε2_from_800_to_2500_nm": 18}, "ground_state": {"method": "r²SCAN", "program": "dft", "energy_above_hull_meV_per_atom": 64, "magnetic_order": "none"}, "notes_on_the_results": {"notes": ["The free electrons' plasma energy is 3.14 eV (3.3 across c and 2.7 along c). The plasmon is given for light polarised across c, where the crystal conducts best. That polarisation's ε₁ first rises through zero at 0.74 eV, but with an ε₂ of 18 that is too damped to count as a plasmon. The lowest zero that is sharp, or has little loss, is the plasmon at 14.11 eV.", "Up to 8 eV, the mean ε₂ of the transitions between bands has a local peak of 26 at 2.1 eV. For light polarised across c, the ε₂ of the transitions between bands is already over 1 at 0.3 eV, the lowest energy that is looked at, so no onset is given. A clear window, in which it stays under 1 just above the plasmon, is looked for only where the plasmon lies under 5 eV.", "Between 0.5 and 5 eV, a small sphere of it in water absorbs with its most prominent peak at 2.35 eV, where its cross-section for each volume is 12 μm² per μm³ and ε is 2.9 + 14i for the polarisation that absorbs most. By 5 eV that cross-section has risen further, to 57. The sphere's plasmon needs ε₁ near −3.5 and a small ε₂.", "From 3.10 eV to 3.33 eV, ε₁ is negative for one polarisation and positive for another, and that is the widest of several such stretches. But to count as hyperbolic it has to be larger in size than ε₂ in both, and no such range is 0.05 eV wide. Within that stretch it comes nearest at 3.29 eV, where ε is −1.6 + 21i across c and 2.0 + 22i along c."]}, "run_times": {"this_property": ["r²SCAN single point with independent-particle optics (9 atoms, 396 k-points, 134 bands, k·p interpolation between the k-points): 83 s on 4 vCPUs (AMD EPYC)."]}}